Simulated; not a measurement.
{"formula": "ScV2Ru3", "space_group": "P4/mmm", "property": "magnetic moments under pressure", "method": {"name": "r²SCAN, from cells of slightly less and more volume with the shape and atoms relaxed, at 0 K", "program": "dft", "known_error": "In our tests of r²SCAN on three strongly magnetic metals, the net moment's fall with pressure was within 12% of the measured one in two of them, but three times too small in YFe₂, and in 29 crystals whose d ln m/d ln V was 1 or more, another meta-GGA found no magnetic order in half, and typically differed by a factor of two in the rest."}, "caution": "The crystal's structure or ground state is in some doubt; see the notes after the results.", "values": {"log_moment_slope_with_log_volume": 8.13, "hydrostatic_bulk_modulus_GPa": 212}, "structure": {"cell": {"a": 3.035, "c": 9.318}, "sites": [["Sc", "1a", 0, 0, 0], ["V", "2g", 0, 0, 0.3377], ["Ru", "1d", 0.5, 0.5, 0.5], ["Ru", "2h", 0.5, 0.5, 0.1875]], "relaxed_in": "r²SCAN", "starting_structure": "a calculated one from the Alexandria database"}, "ground_state": {"method": "r²SCAN", "program": "dft", "energy_above_hull_meV_per_atom": 15, "magnetic_order": "ferromagnetic", "kind_of_order_is_decided_in_this_method": false}, "notes_on_the_results": {"notes": ["With 2% less and more volume (steps of 0.02 in ln V), and the shape and atoms relaxed, in the same magnetic order, the pressure changes by +4.45 and −4.02 GPa, which is a bulk modulus of 212 GPa. Each 1% of volume changes a by 0.31% and c by 0.38%.", "The integral of the spin density's size, which is 0.19 μB per atom, changes by −15.84% when squeezed and by +16.68% when stretched, so d ln m/d ln V is 8.13. The net moment changes by −0.085 and +0.083 μB per formula unit.", "The remaining notes are on the crystal's structure and ground state.", "The magnetic order is undecided, since the lowest states are too close to rank with confidence. DFT often gives a metal weak moments that the real one lacks, so this one's may not be real."]}, "run_times": {"this_property": ["r²SCAN relaxation in a fixed cell, 5 runs (6 atoms, 1,014 k-points, spin-polarised): from 15 s (3 steps) to 18 s (4 steps) on 16 vCPUs (AMD EPYC), summing to 80 s."]}}